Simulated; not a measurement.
{"material": "amorphous Ti₅₈Zr₂₆Ta₁₆ oxide", "family": "amorphous high-κ oxides", "design": {"base": "Ti", "second": "Ta", "second_percent": 16, "third": "Zr", "third_percent": 26, "fourth": null, "fourth_percent": 0, "nitrogen": 0}, "nominal_atomic_percent": {"O": 67.53, "Ta": 5.19, "Ti": 18.83, "Zr": 8.44}, "method": "The learned potential PET-MAD-S 1.6 cooled 6 melts of about 100 atoms (starting temperature 3100 to 4000 K) at 68 to 87 K/ps, with its pressure corrected to DFT's, to 45% of their starting temperature, and then to 300 K in a few ps. r²SCAN+rVV10 then relaxed each glass's atoms and volume at 0 K. Springs kept the hot anions from pairing. So fast a quench leaves more disorder than a real glass has, and the composition may really crystallise or unmix. VASP then calculated the cells in r²SCAN+rVV10 at one k-point, without spin. A cell counts as relaxed if no force is over 0.15 eV/Å. A learned potential proposes how the ions follow a strain or a field, and directions in which it slides are pinned. That can leave one cell's modulus a fifth too high. The moduli are Voigt's averages, an upper bound. Neighbours are counted within 1.32 times the cation's usual distance to its three nearest anions, and their means are over the cations. The mean bond length averages each kind of bond's median. The formation energy is from the elements' crystals and molecules, whose runs had their own cutoff and k-meshes, with no correction. The electrons' responses are plain r²SCAN's. The spectrum is of independent electrons on a finer mesh, with the empty bands raised by HSE06's shift. Tauc's line is fitted where α is 30,000 to 200,000 per cm, and no gap is given where it ends well below the cells' lowest transitions. The index is at 633 nm, from ε∞ in a finite field, with that spectrum's dispersion.", "check_against_measurements": {"summary": "Against measurements on dense films and bulk glasses of oxides and oxynitrides, this method's mean error, and its root-mean-square error in a change, were: density 1% low and 5% (45 cases); Young's modulus 18% low and 21% (29 cases); index 1% high and 3% (34 cases); dielectric constant κ 3% low and 37% (76 cases); Tauc gap 13% low and 23% (31 cases, and 1 with no value). Over amorphous materials of all sorts, they were 1% high and 2% for 50 bond lengths, and 1% high and 13% for 53 coordination numbers. No formation energy or thermal conductivity was compared.", "properties": {"density": {"bar": "met", "least_change_taken_as_resolved": "12%"}, "Young's modulus": {"bar": "missed, with an error in a change of 21% (23% among films), against a bar of 11% and 64% for predicting no change", "least_change_taken_as_resolved": "26%"}, "refractive index": {"bar": "missed, with an error in a change of 4.1% among films, against a bar of 3.5% and 19% for predicting no change", "least_change_taken_as_resolved": "7%"}, "dielectric constant κ": {"bar": "missed, with an error in a change of 37% (45% among films), against a bar of 15% and 90% for predicting no change", "least_change_taken_as_resolved": "57%"}, "Tauc gap": {"bar": "missed, with an error in a change of 23%, against a bar of 9% and 39% for predicting no change", "least_change_taken_as_resolved": "26%"}, "mean bond length": {"bar": "missed, with an error in a change of 2.7% among films, against a bar of 2% and 22% for predicting no change", "least_change_taken_as_resolved": "4%"}, "mean coordination number": {"bar": "missed, with an error in a change of 13% (15% among films), against a bar of 10% and 69% for predicting no change", "least_change_taken_as_resolved": "17%"}}}, "density_g_per_cm3": {"mean": 5.105, "standard_error": 0.039, "cells": 6}, "youngs_modulus_gpa": {"mean": 127.453, "standard_error": 2.431, "cells": 6}, "refractive_index": {"mean": 2.293, "standard_error": 0.004, "cells": 4}, "static_dielectric_constant": {"mean": 24.855, "standard_error": 0.873, "cells": 4}, "tauc_gap_ev": {"mean": 4.134, "standard_error": 0.033, "cells": 4}, "mean_coordination": {"mean": 5.938, "standard_error": 0.022, "cells": 6}, "mean_bond_length_angstrom": {"mean": 2.004, "standard_error": 0.003, "cells": 6}, "formation_energy_ev_per_atom": {"mean": -3.338, "standard_error": 0.007, "cells": 6}, "reuss_lower_bound_on_youngs_modulus_gpa": 118.745, "neighbours": {"O": {"Ta": {"number": 0.488, "median_distance_angstrom": 1.991}, "Ti": {"number": 1.542, "median_distance_angstrom": 1.934}, "Zr": {"number": 0.823, "median_distance_angstrom": 2.141}}, "Ta": {"O": {"number": 6.188, "median_distance_angstrom": 1.991}}, "Ti": {"O": {"number": 5.54, "median_distance_angstrom": 1.934}}, "Zr": {"O": {"number": 6.68, "median_distance_angstrom": 2.141}}}, "spectrum": {"note": "Near and below the gap it includes the defect states that so fast a quench leaves.", "photon_energy_ev": [3.1, 3.6, 4.1, 4.6, 5.1, 5.6, 6.1, 6.6, 7.1], "epsilon_2": [0.0, 0.0, 0.023, 0.722, 2.773, 4.758, 5.639, 5.784, 5.899]}, "notes_on_the_results": {"remarks": ["HSE06's highest filled and lowest empty levels at Γ, which may be a defect's, lie 4.33, 4.21, 4.09, 3.78 eV apart in the cells. It puts the six levels on each side of the gap 1.19 eV further apart, on average, than r²SCAN does.", "Tauc's line is fitted to the cells' mean r²SCAN spectrum of independent electrons, raised by that much, where α is 30,000 to 200,000 cm⁻¹. α first reaches 10,000 cm⁻¹ at 4.30 eV and 100,000 cm⁻¹ at 4.75 eV.", "The cells' own indices are 2.282, 2.291, 2.296, 2.300, and those cells' mean density is 5.068 g/cm³."]}, "run_times": ["melt and quench on the learned potential PET-MAD-S 1.6 (with VASP's single points, to correct its pressure), 6 runs (98 to 102 atoms): 7,179 to 8,270 s each on 4 vCPUs (AMD EPYC).", "r²SCAN+rVV10 relaxation in VASP, 6 runs (98 to 102 atoms): 443 to 8,703 s each on 16 vCPUs (AMD EPYC, Intel Xeon).", "r²SCAN response to a field in VASP, 4 runs (98 to 102 atoms): 1,104 to 3,494 s each on 16 vCPUs (AMD EPYC, Intel Xeon).", "r²SCAN+rVV10 force constants in VASP, 4 runs (98 to 102 atoms): 760 to 1,284 s each on 16 vCPUs (AMD EPYC).", "r²SCAN+rVV10 elastic constants in VASP, 6 runs (98 to 102 atoms): 1,476 to 3,054 s each on 16 vCPUs (AMD EPYC).", "HSE06 levels in VASP, 4 runs (98 to 102 atoms): 233 to 340 s each on 16 vCPUs (AMD EPYC, Intel Xeon).", "r²SCAN optical spectrum in VASP, 4 runs (98 to 102 atoms): 502 to 968 s each on 16 vCPUs (AMD EPYC, Intel Xeon)."]}